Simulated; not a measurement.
{"formula": "La2ZnO4", "space_group": "C2/m", "property": "core-level binding energy in X-ray photoemission", "of": {"line": "O 1s"}, "method": {"name": "HSE06 without the valence electrons' spin–orbit coupling, with a core electron taken out of one atom in a supercell of 42 atoms, and the valence electrons relaxed (ΔSCF)", "program": "dft", "known_error": "In our tests without moments, this calculation in HSE06 missed 25 measured lines of B to Ti by 0.45 eV on average, mostly on the low side."}, "notes": ["The hole leaves the supercell charged. The DFT code adds 0.59 eV for its periodic images, with the electrons' permittivity of 3.8 to 4.0 that it gives in r²SCAN.", "Counted from the valence band's top, an energy tells as much of that top as of the atom's charge, and a spectrum that is counted from the Fermi level would lie higher.", "The sites of O are numbered as the structure lists them, and a value without a site is the mean over its atoms.", "The energies are the calculation's own, with no measured line to set their scale. In the supercell, the DFT code's search for a lower state of the electrons was off. Satellites, vibrations and surfaces are left out.", "The remaining notes are on the crystal's structure and ground state.", "The gap in r²SCAN is typically 20 to 30% too narrow, by our tests."], "caution": "The crystal's structure or ground state is in some doubt; see the notes after the results.", "structure": {"cell": {"a": 13.957, "b": 3.816, "c": 10.078, "beta": 118.47}, "sites": [["La", "4i", 0.1161, 0, 0.4512], ["La", "4i", 0.3482, 0, 0.1868], ["Zn", "4i", 0.341, 0, 0.7846], ["O", "4i", 0.0756, 0, 0.6561], ["O", "4i", 0.2588, 0, 0.3637], ["O", "4i", 0.2907, 0, 0.9221], ["O", "4i", 0.4447, 0, 0.7211]], "relaxed_in": "r²SCAN", "starting_structure": "a guess, made by putting other elements into another crystal's structure, and relaxing or resizing it with learned potentials"}, "values": {"binding_energy_from_the_valence_band_top_eV": 526.17, "binding_energy_from_the_valence_band_top_by_site_eV": {"O1": 525.85, "O2": 525.92, "O3": 526.4, "O4": 526.5}, "counted_from": "the valence band's top"}, "ground_state": {"method": "r²SCAN", "program": "dft", "energy_above_hull_meV_per_atom": 47, "magnetic_order": "none"}, "notes_on_the_results": {"notes": ["The same calculation in plain r²SCAN gives a mean of 527.58 eV. Part of that difference is the core's own, and alike in all of the element's crystals.", "The remaining notes are on the crystal's structure and ground state.", "Another structure of this formula, one from the Materials Project in space group Pnma, lies 10 meV per atom below the crystal."]}, "run_times": {"this_property": ["HSE06 single point (14 atoms, 30 k-points): 22 s on 16 vCPUs (Intel Xeon).", "r²SCAN DFPT permittivity and Born charges with their ground state (14 atoms, 48 k-points, further k-points of its own for the field's response): 17 s on 16 vCPUs (Intel Xeon).", "pydefect, image-charge correction: 1 s on 4 vCPUs (Intel Xeon).", "HSE06 ΔSCF core-level binding energy from a ground state and a spin-polarised core-hole run, 4 runs (42 atoms, 9 k-points): 15 to 19 min each on 16 vCPUs (Intel Xeon), summing to 69 min.", "r²SCAN single point (14 atoms, 27 k-points): 16 s on 4 vCPUs (Intel Xeon).", "r²SCAN ΔSCF core-level binding energy from a ground state and a spin-polarised core-hole run, 4 runs (42 atoms, 9 k-points): 39 to 70 s each on 16 vCPUs, summing to 3.9 min.", "Together these used 20 vCPU-hours."]}}